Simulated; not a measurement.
{"formula": "MnPdAsO6", "space_group": "C2/c", "property": "electronic permittivity and Born charges", "method": {"name": "HSE06 perturbation theory, with the ions held, on the structure from r²SCAN+U (U = 1.7 eV on Mn), in its magnetic order", "program": "dft", "known_error": "In our tests of HSE06 on 15 magnetic insulators, beside four in which it gave no value or didn't finish, the electronic permittivity was typically 6% from the measured one, and no crystal's mean error was much over 10%, except in two compounds of Eu, whose values were 20 and 51% too high."}, "notes": ["The indices and the reflectance, at normal incidence, hold well below the gap and above the vibrations, and the polarisability is by Clausius and Mossotti's relation. A single permittivity is a mean over directions, and the single index and the reflectance follow from the mean electronic permittivity. The principal indices are listed lowest first, and the birefringence is their spread.", "Tensors have x along a and y in the plane of a and b, and a Born tensor is that of the atom at its site's listed position, with a row for each direction of the field. An element's sites are numbered in the structure's order.", "The structure's stability wasn't tested in HSE06.", "The remaining notes are on the crystal's structure and ground state.", "In our tests on oxides, the gap in r²SCAN with a U missed measured ones by 0.5 eV on average, and was about as often too wide as too narrow.", "r²SCAN+U can choose the wrong magnetic order, or give one to a crystal that really has none.", "With a U, an order of the d orbitals can distort a crystal far more than it really does."], "caution": "Some of these results are doubtful; see the notes after them.", "values": {"electronic_permittivity": 6.45, "refractive_index": 2.54, "principal_refractive_indices": [2.366, 2.532, 2.708], "birefringence": 0.342, "reflectance_below_the_gap": 0.189, "electronic_polarisability_Å3_per_formula_unit": 14.0, "electronic_permittivity_tensor": [[7.29, 0, 0.27], [0, 6.41, 0], [0.27, 0, 5.64]], "born_charges_e": [{"site": "Mn", "mean": 4.17, "tensor": [[4.34, 1.15, 0.35], [-0.28, 3.2, 0.11], [0.5, -0.15, 4.96]]}, {"site": "Pd", "mean": 3.1, "tensor": [[3.71, 0, 0.14], [0, 3.4, 0], [-0.25, 0, 2.18]]}, {"site": "As", "mean": 4.98, "tensor": [[5.61, 0, 0.37], [0, 5.97, 0], [0.79, 0, 3.36]]}, {"site": "O1", "mean": -2.21, "tensor": [[-2.25, 0.2, -1.3], [0.07, -2.37, -0.02], [-1.37, -0.19, -2.0]]}, {"site": "O2", "mean": -2.01, "tensor": [[-2.46, -0.06, 0.77], [-0.03, -1.79, 0.65], [0.69, 0.83, -1.79]]}, {"site": "O3", "mean": -1.9, "tensor": [[-2.13, 0.39, 0.1], [0.57, -2.13, 0.63], [0.17, 0.79, -1.46]]}]}, "structure": {"cell": {"a": 4.851, "b": 8.623, "c": 8.713, "beta": 92.65}, "sites": [["Mn", "4a", 0, 0, 0], ["Pd", "4e", 0, 0.3437, 0.25], ["As", "4e", 0, 0.6777, 0.25], ["O", "8f", 0.1606, 0.4809, 0.871], ["O", "8f", 0.165, 0.1705, 0.8709], ["O", "8f", 0.2004, 0.179, 0.3646]], "relaxed_in": "r²SCAN+U (U = 1.7 eV on Mn)", "starting_structure": "a calculated one from the Alexandria database"}, "ground_state": {"method": "r²SCAN+U", "program": "dft", "energy_above_hull_meV_per_atom": 46, "magnetic_order": "ferromagnetic"}, "notes_on_the_results": {"notes": ["Where the gap without exact exchange is narrow or closed, as it is here, HSE06's electronic permittivity can be far off.", "The remaining notes are on the crystal's structure and ground state.", "The crystal's relaxation began in space group P-31c with 18 atoms in the primitive cell, and didn't keep that symmetry."]}, "run_times": {"this_property": ["HSE06 single point (18 atoms, 48 k-points, spin-polarised): 4.3 min on 16 vCPUs (Intel Xeon).", "HSE06 DFPT permittivity and Born charges with their ground state (18 atoms, 48 k-points, further k-points of its own for the field's response, spin-polarised): 12 min on 32 vCPUs (AMD EPYC).", "Together these used 7.4 vCPU-hours."]}}